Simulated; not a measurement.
{"formula": "SrCrN2", "space_group": "Cmce", "property": "plasma frequency and Fermi velocity", "method": {"name": "r²SCAN", "program": "The DFT code and BoltzTraP2 26.3.1", "known_error": "In our tests on 28 metals, its plasma frequencies missed the measured ones by 13% in the median and were mostly too high, most of all in the magnets Fe and FeSn, at 1.7 and 2.6 times the measured."}, "notes": ["BoltzTraP2 interpolated the bands from 1404 irreducible k-points. The sums over the Fermi surface are at 300 K, without spin–orbit coupling. The plasma frequency is Drude's, unscreened. All electrons are taken to have one mean free path λ, which isn't calculated. Correlations that make electrons heavier are left out.", "These are the figures of the magnetic order that is given, and can change much with that order.", "The remaining notes are on the crystal's structure and ground state.", "r²SCAN can give a metal moments that are too large, or that the real one lacks, and can choose the wrong order."], "caution": "Some of these results are doubtful; see the notes after them.", "structure": {"cell": {"a": 5.626, "b": 11.215, "c": 7.399}, "sites": [["Sr", "8f", 0, 0.1694, 0.0712], ["Cr", "8f", 0, 0.058, 0.6409], ["N", "8e", 0.25, 0.3763, 0.25], ["N", "8f", 0, 0.1072, 0.402]], "relaxed_in": "r²SCAN", "starting_structure": "a guess, made by putting other elements into a structure that a learned potential had relaxed, and scaling its cell"}, "values": {"plasma_frequency_eV": 1.1, "rms_fermi_velocity_1e5_m_per_s": 2.29, "resistivity_times_mean_free_path_1e-16_ohm_m2": 104, "lowest_plasma_frequency_eV": 0.42, "highest_plasma_frequency_eV": 1.81, "resistivity_times_mean_free_path_along_best_axis_1e-16_ohm_m2": 42.3, "resistivity_times_mean_free_path_along_worst_axis_1e-16_ohm_m2": 391}, "ground_state": {"method": "r²SCAN", "program": "dft", "energy_above_hull_meV_per_atom": 92, "magnetic_order": "antiferromagnetic"}, "notes_on_the_results": {"notes": ["The plasma frequency is 1.81 eV along a, 0.45 along b and 0.42 along c, with a root mean square of 1.10. On their own k-mesh, these sums have 0.13 states per eV and atom at the Fermi level.", "The resistivity times λ is 42.3 × 10⁻¹⁶ Ω m² along a, 373 along c and 391 along b, with a harmonic mean of 104.", "Its free electrons move almost only along one direction. Such a metal often opens a gap by a Peierls distortion, which needs a larger cell or less symmetry than the relaxation allows.", "In this method it has few carriers, whose number rests on a slight overlap of the bands, so these figures are only rough.", "The remaining notes are on the crystal's structure and ground state.", "Another structure of this formula, one from the Materials Project in space group P2_1/c, lies 9 meV per atom below the crystal.", "The ground state's bands, in r²SCAN, touch or overlap only slightly, and that functional can close a real gap."]}, "run_times": {"this_property": ["r²SCAN single point with band energies, 12 runs (32 atoms, 210 k-points, spin-polarised): from 79 s (bands at 42 k-points) to 3.9 min (bands at 320 k-points) on 16 vCPUs (AMD EPYC), summing to 32 min.", "BoltzTraP2, band interpolation and Boltzmann transport, 5 runs (32 atoms, 16 bands): from 2 s (42 irreducible k-points) to 13 s (1,404 irreducible k-points) on 4 vCPUs, summing to 26 s.", "Together these used 8.5 vCPU-hours."]}}